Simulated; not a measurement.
{"formula": "BaYAu2", "space_group": "P4/mmm", "property": "plasma frequency and Fermi velocity", "method": {"name": "r²SCAN", "program": "The DFT code and BoltzTraP2 26.3.1", "known_error": "In our tests on 28 metals, its plasma frequencies missed the measured ones by 13% in the median and were mostly too high, most of all in the magnets Fe and FeSn, at 1.7 and 2.6 times the measured."}, "notes": ["BoltzTraP2 interpolated the bands from 192 irreducible k-points. The sums over the Fermi surface are at 300 K, without spin–orbit coupling. The plasma frequency is Drude's, unscreened. All electrons are taken to have one mean free path λ, which isn't calculated. Correlations that make electrons heavier are left out."], "values": {"plasma_frequency_eV": 4.42, "rms_fermi_velocity_1e5_m_per_s": 4.79, "resistivity_times_mean_free_path_1e-16_ohm_m2": 12.8, "lowest_plasma_frequency_eV": 4.36, "highest_plasma_frequency_eV": 4.46, "resistivity_times_mean_free_path_along_best_axis_1e-16_ohm_m2": 12.7, "resistivity_times_mean_free_path_along_worst_axis_1e-16_ohm_m2": 12.9}, "structure": {"cell": {"a": 3.735, "c": 7.737}, "sites": [["Ba", "1a", 0, 0, 0], ["Y", "1b", 0, 0, 0.5], ["Au", "2h", 0.5, 0.5, 0.3035]], "relaxed_in": "r²SCAN", "starting_structure": "a calculated one from the Alexandria database"}, "ground_state": {"method": "r²SCAN", "program": "dft", "energy_above_hull_meV_per_atom": 62, "magnetic_order": "none"}, "notes_on_the_results": {"notes": ["The plasma frequency is 4.46 eV in the ab plane and 4.36 along c, with a root mean square of 4.42. On their own k-mesh, these sums have 0.88 states per eV and atom at the Fermi level.", "The resistivity times λ is 12.7 × 10⁻¹⁶ Ω m² in the ab plane and 12.9 along c, with a harmonic mean of 12.8."]}, "run_times": {"this_property": ["r²SCAN single point with band energies, 3 runs (4 atoms, 432 k-points): from 13 s (bands at 75 k-points) to 17 s (bands at 192 k-points) on 4 vCPUs (AMD EPYC), summing to 44 s.", "BoltzTraP2, band interpolation and Boltzmann transport, 2 runs (4 atoms, 5 bands): 6 s (75 irreducible k-points) and 6 s (192 irreducible k-points) on 4 vCPUs (AMD EPYC).", "Together these used 3.7 vCPU-minutes."]}}